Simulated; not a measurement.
{"formula": "Hf2AgIn", "space_group": "P4/mmm", "property": "optical response and colour of a metal", "method": {"name": "r²SCAN", "program": "dft", "known_error": "In our tests on 21 metals, its reflectance near 633 nm missed the measured one by 4 percentage points in the median, but by 19 to 28 in copper, TiN and AuAl₂, and in an earlier test by 38 in VN."}, "notes": ["The spectrum is that of independent particles, without local fields or spin–orbit coupling. The free electrons' damping isn't calculated, but taken as 0.1 eV. The transitions between bands are smeared by 0.1 eV, and their lifetimes, which would smooth peaks and dips, are left out.", "A reflectance is a flat surface's at normal incidence, and the colour is that of its mirror reflection in daylight. They and ε are means over polarisations. The film is free-standing and has that mean ε, and the sunlight is AM1.5G. The sphere is far smaller than the wavelength, and a value for a range is a mean over photon energy.", "r²SCAN puts the filled d bands of Ag too high, so any transitions from them begin too low, in a true metal by some tenths of an eV.", "The lowest plasmon is taken as the first energy at which ε₁ rises through zero with an ε₂ under 2, or under 5 if that zero is sharp. The strongest peak of energy loss can lie far higher. Over 8 eV ε₁ often grazes zero, so the plasmon can be many eV wide, and another zero could have counted. Its energy hasn't been tested against measurement."], "values": {"unscreened_plasma_energy_of_free_electrons_eV": 4.56, "least_unscreened_plasma_energy_over_polarisations_eV": 3.8, "polarisation_of_plasmon_and_onset": "across c", "lowest_plasmon_eV": 13.34, "interband_onset_eV": null, "reflectance_percent": {"450 nm": 43, "550 nm": 46, "633 nm": 56, "650 nm": 58}, "permittivity_at_633_nm": {"ε1": -4.9, "ε2": 13}, "interband_ε2": {"0.5 eV": 49, "0.75 eV": 54, "1 eV": 45, "1.25 eV": 31, "1.5 eV": 21, "2 eV": 12, "3 eV": 13, "5 eV": 8.1}, "plasmonic_quality_−ε1/ε2_at_633_nm": 0.39, "colour_CIELAB": {"L*": 74, "a*": 5, "b*": 4, "C*": 6}, "sunlight_absorbed_by_an_opaque_piece_percent": 41, "daylight_through_a_10_nm_film_percent": 34, "width_of_hyperbolic_range_eV": 0.0, "absorption_of_a_small_sphere_in_water_um2_per_um3": {"400 to 700 nm": 19, "700 to 1350 nm": 5.2}, "mean_interband_ε2_from_800_to_2500_nm": 40}, "structure": {"cell": {"a": 3.097, "c": 8.453}, "sites": [["Hf", "2g", 0, 0, 0.2396], ["Ag", "1c", 0.5, 0.5, 0], ["In", "1d", 0.5, 0.5, 0.5]], "relaxed_in": "r²SCAN", "starting_structure": "a calculated one from the Alexandria database"}, "ground_state": {"method": "r²SCAN", "program": "dft", "energy_above_hull_meV_per_atom": 94, "magnetic_order": "none"}, "notes_on_the_results": {"notes": ["The free electrons' plasma energy is 4.56 eV (4.9 across c and 3.8 along c). The plasmon is given for light polarised across c, where the crystal conducts best. That polarisation's ε₁ first rises through zero at 2.22 eV, but with an ε₂ of 13 that is too damped to count as a plasmon. The lowest zero that is sharp, or has little loss, is the plasmon at 13.34 eV.", "Up to 8 eV, the mean ε₂ of the transitions between bands has local peaks of 55 at 0.7 eV, 10 at 5.8 eV and 7.2 at 7.2 eV. For light polarised across c, the ε₂ of the transitions between bands is already over 1 at 0.3 eV, the lowest energy that is looked at, so no onset is given. A clear window, in which it stays under 1 just above the plasmon, is looked for only where the plasmon lies under 5 eV.", "At 633 nm, depending on the polarisation, it reflects 58% across c and 51% along c, a contrast of 7 points.", "The absorption of a small sphere of it in water has no strong, clear peak between 0.5 and 5 eV, but rises to 50 μm² per μm³ by 5 eV. The sphere's plasmon needs ε₁ near −3.5 and a small ε₂.", "From 3.30 eV to 4.86 eV, ε₁ is negative for one polarisation and positive for another, and that is the widest of several such stretches. But to count as hyperbolic it has to be larger in size than ε₂ in both, and no such range is 0.05 eV wide. Within that stretch it comes nearest at 4.63 eV, where ε is −1.7 + 7.6i across c and 1.6 + 7.4i along c."]}, "run_times": {"this_property": ["r²SCAN single point with independent-particle optics (4 atoms, 726 k-points, 363-point k-mesh for the optics, 78 bands, k·p interpolation between the k-points): 28 s on 4 vCPUs (AMD EPYC)."]}}